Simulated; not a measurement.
{"formula": "K3Sr2PtO6", "space_group": "C2/m", "property": "relaxed structure and formation energy", "method": {"name": "r²SCAN", "program": "our DFT code", "known_error": "On oxides and halides in our tests, it missed measured formation enthalpies by 0.07 eV per atom and volumes by 1% on average. Its competing phases and elements may have used any of our builds. Put on one zero, their energies agreed within 0.13 meV per atom in nine of ten, but about one magnetic run in fifty ended in another state."}, "notes": ["A learned potential took the relaxation's first steps, and DFT finished it. No distortion of lower symmetry was looked for, except any that an order of spins or orbitals brings, so the crystal may be unstable against one.", "The values with spin–orbit coupling rest on a further run, with no atom moved and the spins started along c. All the others leave it out. In our tests on six compounds, our DFT code and VASP differed by 0.01 eV per atom on average in the coupling's effect on the formation energy.", "The hull is built from a list of measured and predicted phases of these elements, in the same method. Most of those were relaxed by a learned potential and then loosely by DFT, which in a few left the potential's cell as it was.", "In our tests the cohesive energies of 22 transition metals missed by 0.4 eV per atom on average, and a compound carries its elements' errors in proportion.", "A label such as K1 counts that element's sites, in the structure's order.", "The formation energy is relative to bcc K, fcc Sr (ferromagnetic in r²SCAN, unlike the real metal; the moments lower that metal by about 8 meV per Sr atom), fcc Pt and O₂ molecules.", "Our list of phases has no other structure of this formula, so none was compared.", "Its gap is called direct or indirect in the zone of the magnetic cell, which is twice as large as the crystal's primitive cell and folds its bands.", "The magnetic orders were compared without spin–orbit coupling, which is strong on Pt, and can change which is lowest.", "r²SCAN can choose the wrong magnetic order, or give one to a crystal that really has none."], "caution": "Some of these results are doubtful; see the notes after them.", "structure": {"cell": {"a": 6.082, "b": 10.465, "c": 6.455, "beta": 109.03}, "sites": [["K", "2a", 0, 0, 0], ["K", "4g", 0, 0.3373, 0], ["Sr", "4h", 0, 0.1664, 0.5], ["Pt", "2d", 0, 0.5, 0.5], ["O", "4i", 0.2811, 0, 0.6915], ["O", "8j", 0.2014, 0.362, 0.6905]], "relaxed_in": "r²SCAN", "before_relaxation": {"source": "a calculated one from the Alexandria database", "space_group": "C2/m", "cell": {"a": 6.137, "b": 10.628, "c": 6.514, "beta": 108.44}, "sites": [["K", "2a", 0, 0, 0], ["K", "4g", 0, 0.3388, 0], ["Sr", "4h", 0, 0.167, 0.5], ["Pt", "2d", 0, 0.5, 0.5], ["O", "4i", 0.283, 0, 0.689], ["O", "8j", 0.2039, 0.3602, 0.6916]]}}, "values": {"formation_energy_eV_per_atom": -1.786, "energy_above_hull_meV_per_atom": 29, "cohesive_energy_eV_per_atom": 4.19, "band_gap_eV": 0.14, "gap_is_direct": false, "least_direct_gap_eV": 0.16, "density_g_per_cm3": 4.99, "volume_Å3_per_atom": 16.18, "magnetic_order": "antiferromagnetic", "kind_of_order_is_decided_in_this_method": true, "net_moment_μB_per_formula_unit": 0.0, "formation_energy_with_spin_orbit_eV_per_atom": -1.804, "band_gap_with_spin_orbit_eV": 0.16, "dimensions_of_bonding": 3, "is_polar": false, "nearest_neighbours_Å": {"Pt–O": 2.03, "Sr–O": 2.47, "K–O": 2.63}, "neighbours": {"K1": "6 O (4 at 2.65 and 2 at 3.02 Å)", "K2": "6 O (2 at 2.63, 2 at 2.68 and 2 at 3.05 Å)", "Sr": "6 O (2 at 2.47, 2 at 2.49 and 2 at 2.52 Å) [SrO₆ octahedron, angles 70 to 101°]", "Pt": "6 O (4 at 2.03 and 2 at 2.09 Å) [PtO₆ octahedron]", "O1": "1 Pt at 2.09 Å, 2 Sr at 2.47 Å and 3 K (2 at 2.63 and 1 at 3.02 Å)", "O2": "1 Pt at 2.03 Å, 2 Sr at 2.49 and 2.52 Å and 3 K (1 at 2.65, 1 at 2.68 and 1 at 3.05 Å)"}, "shortest_distances_of_other_pairs_Å": {"K–K": 3.41, "Sr–Sr": 3.48, "Sr–Pt": 3.49, "K–Pt": 3.64, "K–Sr": 3.64}, "lowest_mixture_of_other_formulas": [{"formula": "K3PtO4", "space_group": "I4/mmm", "share_of_atoms": 0.667, "formation_energy_eV_per_atom": -1.234, "structure_is_from": "Alexandria"}, {"formula": "SrO", "space_group": "Fm-3m", "share_of_atoms": 0.333, "formation_energy_eV_per_atom": -2.976, "structure_is_from": "the Materials Project"}], "energy_above_that_mixture_meV_per_atom": 29}, "notes_on_the_results": {"notes": ["Through its 6 O, Sr shares edges with 3 Sr and 3 Pt. Through its 6 O, Pt shares edges with 6 Sr. That count leaves out K.", "Spin–orbit coupling changes the gap by at most a third, and on average narrows the direct gaps by under a third of the least one, so the bands are taken not to be inverted by it.", "Without a U, the gap in r²SCAN of a compound with moments on an open d shell can be several times too narrow.", "Spin–orbit coupling takes its largest spin moment from 0.35 to 0.13 μB."]}, "run_times": {"relaxation_and_ground_state": ["The learned potential PET-MAD, first guess at the structure, which DFT may not use (12 atoms): 12 s on 4 vCPUs (AMD EPYC).", "Our DFT code, r²SCAN single point, 5 runs (12 atoms): from 5 s (100 k-points, light settings) to 18 s (60 k-points, spin-polarised) on 4 vCPUs (AMD EPYC), summing to 54 s.", "Our DFT code, r²SCAN single point, 11 runs (spin-polarised): from 8 s (24 atoms, 48 k-points, light settings) to 45 s (24 atoms, 256 k-points) on 16 vCPUs, summing to 3.5 min.", "Our DFT code, r²SCAN relaxation, 4 runs (spin-polarised): from 30 s (24 atoms, 108 k-points, 11 steps) to 51 s (24 atoms, 108 k-points, 7 steps) on 16 vCPUs, summing to 2.6 min.", "Our DFT code, r²SCAN single point with band energies, 4 runs (24 atoms, spin-polarised): from 13 s (32 k-points, bands at 13 k-points) to 41 s (256 k-points, bands at 120 k-points) on 16 vCPUs (AMD EPYC), summing to 2.0 min.", "Our DFT code, r²SCAN+SOC single point with band energies, 2 runs (24 atoms, 32 k-points): 68 s (bands at 13 k-points) and 1.7 min (with a search for the band edges over many further k-points) on 16 vCPUs.", "Together these used 3.0 vCPU-hours."]}}